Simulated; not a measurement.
{"formula": "LaPt2Sb2", "space_group": "P4/nmm", "property": "plasma frequency and Fermi velocity", "method": {"name": "r²SCAN", "program": "The DFT code and BoltzTraP2 26.3.1", "known_error": "In our tests on 28 metals, its plasma frequencies missed the measured ones by 13% in the median and were mostly too high, most of all in the magnets Fe and FeSn, at 1.7 and 2.6 times the measured."}, "notes": ["BoltzTraP2 interpolated the bands from 1470 irreducible k-points. The sums over the Fermi surface are at 300 K, without spin–orbit coupling. The plasma frequency is Drude's, unscreened. All electrons are taken to have one mean free path λ, which isn't calculated. Correlations that make electrons heavier are left out."], "caution": "The crystal's structure or ground state is in some doubt; see the notes after the results.", "values": {"plasma_frequency_eV": 3.85, "rms_fermi_velocity_1e5_m_per_s": 6.55, "resistivity_times_mean_free_path_1e-16_ohm_m2": 23.4, "lowest_plasma_frequency_eV": 2.66, "highest_plasma_frequency_eV": 4.33, "resistivity_times_mean_free_path_along_best_axis_1e-16_ohm_m2": 18.6, "resistivity_times_mean_free_path_along_worst_axis_1e-16_ohm_m2": 47.8}, "structure": {"origin_choice": 2, "cell": {"a": 4.72, "c": 10.341}, "sites": [["La", "2c", 0.25, 0.25, 0.2374], ["Pt", "2a", 0.75, 0.25, 0], ["Pt", "2c", 0.25, 0.25, 0.6221], ["Sb", "2b", 0.75, 0.25, 0.5], ["Sb", "2c", 0.25, 0.25, 0.8739]], "relaxed_in": "r²SCAN", "starting_structure": "a calculated one from the Alexandria database"}, "ground_state": {"method": "r²SCAN", "program": "dft", "energy_above_hull_meV_per_atom": 23, "magnetic_order": "none"}, "notes_on_the_results": {"notes": ["The plasma frequency is 4.33 eV in the ab plane and 2.66 along c, with a root mean square of 3.85. On their own k-mesh, these sums have 0.31 states per eV and atom at the Fermi level.", "The resistivity times λ is 18.6 × 10⁻¹⁶ Ω m² in the ab plane and 47.8 along c, with a harmonic mean of 23.4.", "The remaining notes are on the crystal's structure and ground state.", "Another structure of this formula, one built by analogy with a form of LaPt₂Ge₂, in space group P2_1/m, lies 15 meV per atom below the crystal."]}, "run_times": {"this_property": ["r²SCAN single point with band energies (10 atoms, 196 k-points, bands at 40 k-points): 17 s on 4 vCPUs (AMD EPYC).", "r²SCAN single point with band energies, 9 runs (10 atoms, 196 k-points): from 12 s (bands at 105 k-points) to 30 s (bands at 735 k-points) on 16 vCPUs (AMD EPYC), summing to 3.2 min.", "BoltzTraP2, band interpolation and Boltzmann transport, 5 runs (10 atoms): from 3 s (5 bands, 40 irreducible k-points) to 18 s (6 bands, 1,470 irreducible k-points) on 4 vCPUs (AMD EPYC), summing to 35 s.", "Together these used 55 vCPU-minutes."]}}